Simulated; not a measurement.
{"formula": "CuBeGaSe3", "space_group": "Cm", "property": "second-order optical susceptibility", "method": {"name": "r²SCAN perturbation theory to third order, for the electrons at low frequency with the ions held", "program": "The DFT code, with our own scripts for the figures over directions", "known_error": "In our tests on CdTe, ZnGeP₂, GaAs and ZnO, whose gaps in r²SCAN are under 1.5 eV, the largest entries were 1.2, 1.2, 1.35 and 3.2 times those measured with infrared light (ZnO's by Zu et al., arXiv:2304.14532), and a smaller entry was far rougher."}, "notes": ["The response has local fields but no excitons, and keeps r²SCAN's own gap, which is about 1.0 eV on its k-mesh, though a mesh can miss the band edges.", "d is half of χ⁽²⁾, in Voigt's notation with x along a, y along b and z normal to both. Symmetry, and Kleinman's at low frequency, gives the entries that aren't listed, and all change sign in the inverted crystal.", "A powder's d is Kurtz and Perry's root mean square over orientations, which ignores phase matching. The largest d is a size, without its sign.", "Copper's filled 3d levels lie too high in r²SCAN, which often makes the gap far too narrow, so the electrons' response may be several times too large.", "The remaining notes are on the crystal's structure and ground state.", "r²SCAN puts Cu's and Ag's filled d levels too high, so such a compound's gap is typically 0.6 to 1.1 eV too narrow, and can close."], "structure": {"cell": {"a": 12.736, "b": 3.841, "c": 5.482, "beta": 115.42}, "sites": [["Cu", "2a", 0, 0, 0], ["Be", "2a", 0.3395, 0, 0.3417], ["Ga", "2a", 0.6694, 0, 0.6829], ["Se", "2a", 0.1771, 0, 0.4139], ["Se", "2a", 0.4933, 0, 0.7338], ["Se", "2a", 0.8373, 0, 0.1153]], "relaxed_in": "r²SCAN", "starting_structure": "a calculated one, made by putting other elements into a structure from the Materials Project or the Crystallography Open Database and relaxing it with the learned potential PET-OMat"}, "values": {"powder_d_pm_per_V": 23.0, "largest_d_with_pump_and_harmonic_polarised_alike_pm_per_V": 44.5, "light_polarised_for_that_d": "at θ = 18° from z and φ = 0° from x", "d_pm_per_V": {"d33": 33.1, "d11": -25.2, "d13": 21.8, "d12": 15.9, "d31": -5.27, "d32": -0.67}, "refractive_indices_for_light_polarised": {"along b": 2.731, "at θ = 40° from z and φ = 0° from x": 2.772, "at θ = 50° from z and φ = 180° from x": 2.809}, "miller_ratio_pm_per_V": 0.077}, "ground_state": {"method": "r²SCAN", "program": "dft", "energy_above_hull_meV_per_atom": 27, "magnetic_order": "none"}, "notes_on_the_results": {"notes": ["Miller's ratio is the powder's d over the cube of the mean linear susceptibility. The run bounds its own numerical error at 0.05 pm/V in an entry of d."]}, "run_times": {"this_property": ["r²SCAN DFPT Raman tensors and χ⁽²⁾ with their ground state (6 atoms, 180 k-points, 2,816-point k-mesh for the density and further k-points of its own for the field's response): 13 min on 16 vCPUs (AMD EPYC)."]}}